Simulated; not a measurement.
{"formula": "Ag2Hf(PO4)2", "space_group": "P-3", "property": "band gap", "method": {"name": "HSE06, without phonons or spin–orbit coupling, but for the values that name the coupling", "program": "dft"}, "notes": ["The change that spin–orbit coupling makes to the gap is from HSE06 made self-consistent with it."], "values": {"band_gap_eV": 4.74, "gap_type": "indirect", "valence_top_at": "M", "conduction_bottom_at": "Γ", "least_direct_gap_eV": 4.83, "least_direct_gap_at": "Γ", "band_gap_with_spin_orbit_eV": 4.68, "least_direct_gap_with_spin_orbit_eV": 4.78}, "structure": {"cell": {"a": 5.025, "c": 8.416}, "sites": [["Ag", "2d", "1/3", "2/3", 0.3482], ["Hf", "1a", 0, 0, 0], ["P", "2d", "1/3", "2/3", 0.7901], ["O", "2d", "1/3", "2/3", 0.6119], ["O", "6g", 0.0652, 0.3614, 0.8556]], "relaxed_in": "r²SCAN", "starting_structure": "a calculated one, made by putting other elements into a structure from the Materials Project or the Crystallography Open Database and relaxing it with the learned potential PET-OMat"}, "ground_state": {"method": "r²SCAN", "program": "dft", "energy_above_hull_meV_per_atom": 51, "band_gap_eV": 3.39, "band_gap_with_spin_orbit_eV": 3.33, "magnetic_order": "none"}, "notes_on_the_results": {"on_the_method": {"known_error": "In our tests on crystals other than halides to which it gave 4 to 6 eV, HSE06 missed 14 measured band gaps by 0.4 eV on average, nearly always too narrow, and 28 edges of absorption by as much, either way."}}, "run_times": {"this_property": ["HSE06 single point with band energies, 2 runs (13 atoms): 17 s (36 k-points, bands at 3 k-points) and 17 s (32 k-points, bands at 1 k-point) on 16 vCPUs (AMD EPYC).", "HSE06+SOC single point with band energies (13 atoms, 32 k-points, bands at 1 k-point): 1.8 min on 16 vCPUs (AMD EPYC).", "Together these used 38 vCPU-minutes."]}}